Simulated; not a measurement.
{"formula": "Zr3Zn2In", "space_group": "P4/mmm", "property": "optical response and colour of a metal", "method": {"name": "r²SCAN", "program": "dft", "known_error": "In our tests on 21 metals, its reflectance near 633 nm missed the measured one by 4 percentage points in the median, but by 19 to 28 in copper, TiN and AuAl₂, and in an earlier test by 38 in VN."}, "notes": ["The spectrum is that of independent particles, without local fields or spin–orbit coupling. The free electrons' damping isn't calculated, but taken as 0.1 eV. The transitions between bands are smeared by 0.1 eV, and their lifetimes, which would smooth peaks and dips, are left out.", "A reflectance is a flat surface's at normal incidence, and the colour is that of its mirror reflection in daylight. They and ε are means over polarisations. The film is free-standing and has that mean ε, and the sunlight is AM1.5G. The sphere is far smaller than the wavelength, and a value for a range is a mean over photon energy.", "The lowest plasmon is taken as the first energy at which ε₁ rises through zero with an ε₂ under 2, or under 5 if that zero is sharp. The strongest peak of energy loss can lie far higher. Over 8 eV ε₁ often grazes zero, so the plasmon can be many eV wide, and another zero could have counted. Its energy hasn't been tested against measurement."], "values": {"unscreened_plasma_energy_of_free_electrons_eV": 3.43, "least_unscreened_plasma_energy_over_polarisations_eV": 2.83, "polarisation_of_plasmon_and_onset": "across c", "lowest_plasmon_eV": 14.59, "interband_onset_eV": null, "reflectance_percent": {"450 nm": 50, "550 nm": 49, "633 nm": 51, "650 nm": 51}, "permittivity_at_633_nm": {"ε1": 0.73, "ε2": 18}, "interband_ε2": {"0.5 eV": 53, "0.75 eV": 41, "1 eV": 37, "1.25 eV": 32, "1.5 eV": 23, "2 eV": 18, "3 eV": 15, "5 eV": 9.1}, "colour_CIELAB": {"L*": 76, "a*": 1, "b*": 0, "C*": 1}, "sunlight_absorbed_by_an_opaque_piece_percent": 44, "daylight_through_a_10_nm_film_percent": 27, "width_of_hyperbolic_range_eV": 0.0, "absorption_of_a_small_sphere_in_water_um2_per_um3": {"400 to 700 nm": 15, "700 to 1350 nm": 5.6}, "mean_interband_ε2_from_800_to_2500_nm": 36}, "structure": {"cell": {"a": 3.138, "c": 11.892}, "sites": [["Zr", "1a", 0, 0, 0], ["Zr", "2g", 0, 0, 0.3142], ["Zn", "2h", 0.5, 0.5, 0.1575], ["In", "1d", 0.5, 0.5, 0.5]], "relaxed_in": "r²SCAN", "starting_structure": "a calculated one from the Alexandria database"}, "ground_state": {"method": "r²SCAN", "program": "dft", "energy_above_hull_meV_per_atom": 39, "magnetic_order": "none"}, "notes_on_the_results": {"notes": ["The free electrons' plasma energy is 3.43 eV (3.7 across c and 2.8 along c). The plasmon is given for light polarised across c, where the crystal conducts best. That polarisation's ε₁ first rises through zero at 0.86 eV, but with an ε₂ of 40 that is too damped to count as a plasmon. The lowest zero that is sharp, or has little loss, is the plasmon at 14.59 eV.", "Up to 8 eV, the mean ε₂ of the transitions between bands has a local peak of 8.6 at 6.6 eV. For light polarised across c, the ε₂ of the transitions between bands is already over 1 at 0.3 eV, the lowest energy that is looked at, so no onset is given. A clear window, in which it stays under 1 just above the plasmon, is looked for only where the plasmon lies under 5 eV.", "At 633 nm, by axis, ε is 2.8 + 16i across c and −3.5 + 21i along c. Depending on the polarisation, it reflects 48% across c and 58% along c, a contrast of 10 points.", "The absorption of a small sphere of it in water has no strong, clear peak between 0.5 and 5 eV, but rises to 53 μm² per μm³ by 5 eV. The sphere's plasmon needs ε₁ near −3.5 and a small ε₂.", "From 2.99 eV to 4.82 eV, ε₁ is negative for one polarisation and positive for another, and that is the widest of several such stretches. But to count as hyperbolic it has to be larger in size than ε₂ in both, and no such range is 0.05 eV wide. Within that stretch it comes nearest at 4.28 eV, where ε is −1.9 + 10i across c and 1.4 + 8.7i along c."]}, "run_times": {"this_property": ["r²SCAN single point with independent-particle optics (6 atoms, 512 k-points, 128-point k-mesh for the optics, 89 bands, k·p interpolation between the k-points): 38 s on 4 vCPUs (AMD EPYC)."]}}